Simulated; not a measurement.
{"formula": "Nb5Sb4", "space_group": "I4/m", "property": "electron–phonon coupling and superconductivity", "method": {"name": "Harmonic phonons and their coupling to the electrons by linear response in r²SCAN, without spin–orbit coupling, and then the isotropic Eliashberg equations, with an assumed μ* of 0.13, the conventional value (arXiv:cond-mat/9604124), which we take at the phonons' root mean square energy", "program": "dft", "known_error": "In our tests on 39 superconductors it gave 0.3 to 5.5 times the measured transition temperature, and typically 1.3 times, on 20 its λ was typically 1.5 times the value inferred from experiment, and a few metals that hardly superconduct, or don't, got transitions of up to 12 K."}, "notes": ["The mesh of phonons stands for a supercell 18 Å wide. The electrons' smearing of 0.4 eV, with which the phonons were calculated, can hide a weak charge-density wave. For the sums over the Fermi surface, the phonons and their coupling were interpolated onto a much denser mesh.", "A transition temperature of zero means that none was found down to 0.1 K.", "Our own script gets the gap at 0 K, which is Δ and not 2Δ, from the isotropic transition by Mitrović's fit, the coherence length from that gap, and the penetration depth from λ and the plasma energy, as means over directions for a crystal without defects."], "caution": "Some of these results are doubtful; see the notes after them.", "structure": {"cell": {"a": 10.386, "c": 3.581}, "sites": [["Nb", "2a", 0, 0, 0], ["Nb", "8h", 0.3114, 0.3734, 0], ["Sb", "8h", 0.0543, 0.2914, 0]], "relaxed_in": "r²SCAN", "starting_structure": "a measured one from the Crystallography Open Database"}, "values": {"electron_phonon_coupling_lambda": 0.37, "lambda_by_the_element_that_moves": {"Nb": 0.19, "Sb": 0.17}, "three_lowest_branches_share_of_lambda_percent": 19, "most_strongly_coupled_share_of_the_zone_that_gives_half_of_lambda_percent": 37, "superconducting_temperature_K": 0.13, "superconducting_temperature_at_other_mu_star_K": {"0.10": 0.39, "0.16": 0}, "superconducting_temperature_anisotropic_K": 0.18, "superconducting_temperature_by_mcmillans_formula_K": 0.16, "superconducting_temperature_by_allen_and_dynes_formula_K": 0.16, "superconducting_gap_meV": 0.02, "london_penetration_depth_nm": 83, "coherence_length_nm": 2700, "sommerfeld_coefficient_with_phonon_enhancement_mJ_per_K2_per_mol_of_formula_units": 15, "states_of_both_spins_at_fermi_level_per_eV_per_atom": 0.51, "plasma_energy_eV": 2.8, "root_mean_square_fermi_speed_1e6_m_per_s": 0.35, "coupling_weighted_logarithmic_mean_phonon_energy_meV": 16, "coupling_weighted_root_mean_square_phonon_energy_meV": 19, "lambda_times_mean_square_phonon_energy_meV2": 130, "phonon_energy_below_which_half_of_lambda_lies_meV": 16, "highest_phonon_energy_meV": 32}, "measured": ["Measured: superconducting temperature 8.6 K."], "ground_state": {"method": "r²SCAN", "program": "dft", "energy_above_hull_meV_per_atom": 0, "magnetic_order": "none"}, "notes_on_the_results": {"notes": ["The density of states is averaged over much less than 0.1 eV, and a mean over that range differs from it.", "The anisotropic transition temperature is from equations that let the gap vary over the Fermi surface, and follow the density of states away from the Fermi level. At a quarter of that temperature, the middle 90% of the states at the Fermi level have gaps of 0.018 to 0.036 meV, a spread of 71% of their mean. With a transition under 1 K, that spread is unsure, and isn't among the values.", "With an eighth of the points on the mesh for the Fermi surface, λ comes out within 1%, and the transition within 0.1 K. The full mesh's density of states is within 3% of the converged one. The phonons' own mesh wasn't refined.", "The remaining notes are on the crystal's structure and ground state.", "Learned potentials relaxed some other structures of this formula and put them higher, and DFT didn't calculate them, so one may still be lower."]}, "run_times": {"this_property": ["r²SCAN single point, 2 runs (9 atoms): 8 s (81 k-points) and 27 s (648 k-points) on 4 vCPUs (Intel Xeon).", "r²SCAN relaxation (9 atoms, 192 k-points, 2 steps): 12 s on 4 vCPUs (Intel Xeon Platinum 8488C).", "r²SCAN DFPT electron–phonon coupling with its ground state, Boltzmann resistivity and Eliashberg equations (9 atoms, 192 k-points, 24-point q-mesh, 3,000-point fine k- and q-mesh): 16 min on 60 vCPUs (AMD EPYC).", "Together these used 16 vCPU-hours."]}}